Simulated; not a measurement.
{"formula": "Ni2Ga", "space_group": "C2/m", "property": "orbital make-up of the electronic states", "method": {"name": "r²SCAN, with Löwdin's projections of the states", "program": "our DFT code", "known_error": "In our tests on 61 crystals, our DFT code and VASP agreed within 0.05 eV on a centre and 1 point on a share nine times in ten, but another choice of orbitals often changes a share by 10 to 60% of itself, and typically moves a centre by 0.1 eV, or by 0.3 for an early metal's d and 0.7 for a metal's p."}, "notes": ["Our DFT code projects the states on free atoms' orbitals, made orthogonal by Löwdin's method, and our own script averages over energy, so counts and shares are approximate.", "A shell's centre is the mean energy of the middle 80% of its filled states, over all its element's atoms, and its marks are the means around their 10% and 90% points. Its count includes its share of the bonds, so a formally empty shell has one too.", "Energies are from the Fermi level, and states are counted down to −12 eV, or −17 for Ga 4s and Ga 4p. A shell may have gaps between its marks, so its centre is a mean and needn't be a level. Weight in a distant band can pull a mark far out, and the centre too.", "Densities of states are of both spins, and are converged to about 5%, except beside narrow peaks and in dips. Those at the Fermi level are averaged over about 0.1 eV, so beside a steep edge they take in its tail.", "The rest of the states lies in shells that aren't named, such as most elements' outer s, or in no orbital, as between the atoms. Most metals' empty p shells aren't projected on, so their neighbours' counts and shares take in part of that weight."], "structure": {"cell": {"a": 7.62, "b": 3.666, "c": 5.003, "beta": 102.85}, "sites": [["Ni", "2a", 0, 0, 0], ["Ni", "2c", 0, 0, 0.5], ["Ni", "4i", 0.3283, 0, 0.1791], ["Ga", "4i", 0.3444, 0, 0.6942]], "relaxed_in": "r²SCAN", "starting_structure": "a calculated one from the Alexandria database"}, "values": {"filled_shells": {"Ni 3d": {"electrons_per_atom": 8.9, "centre_eV": -1.95, "lower_mark_eV": -3.7, "upper_mark_eV": -0.7}, "Ga 4s": {"electrons_per_atom": 1.2, "centre_eV": -7.6, "lower_mark_eV": -10.3, "upper_mark_eV": -3.3}, "Ga 4p": {"electrons_per_atom": 2.5, "centre_eV": -4.41, "lower_mark_eV": -8.4, "upper_mark_eV": -1.6}}, "states_at_the_fermi_level_per_eV_per_atom": 0.45, "mean_states_per_eV_per_atom_in_ranges_from_the_fermi_level": {"−1.5 to 0 eV": 1.69, "−0.3 to 0 eV": 0.66, "0 to 0.3 eV": 0.4, "0 to 1.5 eV": 0.4}, "shares_at_the_fermi_level_percent": {"Ni 3d": 78, "Ga 4p": 14, "Ga 4s": 3, "the rest": 6}, "states_at_the_fermi_level_per_eV_per_atom_of_its_element": {"Ni 3d": 0.52, "Ga 4s": 0.035, "Ga 4p": 0.19}}, "ground_state": {"method": "r²SCAN", "program": "our DFT code", "energy_above_hull_meV_per_atom": 7, "magnetic_order": "none"}, "notes_on_the_results": {"notes": ["Within 1.5 eV of the Fermi level the density of states, per eV and atom and averaged over about 0.1 eV, is highest (2.73) at −0.90 eV. It stays above half of that from −1.78 to −0.68 eV, which reaches beyond those 1.5 eV. Within 1.5 eV of the Fermi level it is lowest (0.29) at the upper end of that range.", "The remaining notes are on the crystal's structure and ground state.", "Another structure of this formula, one built by analogy with a form of Pt₂Ga, in space group Pmma, lies 7 meV per atom below the crystal."]}, "run_times": {"this_property": ["Our DFT code, r²SCAN single point with density of states (6 atoms, 847 k-points, 5,600-point k-mesh for the density of states): 24 s on 16 vCPUs (AMD EPYC)."]}}